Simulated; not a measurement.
{"formula": "RbNaMg2As2", "space_group": "P4mm", "property": "electric field gradients and quadrupole couplings", "method": {"name": "r²SCAN+rVV10", "program": "dft", "known_error": "In our tests on 74 crystals, 83 quadrupole couplings of various elements lay typically 10% from the measured ones, and within 25% four times in five, though small ones can be far off."}, "notes": ["The gradients are for atoms at rest. Vzz is the tensor's principal value of largest size. A coupling is the size of eQVzz/h, for the isotope's tabulated quadrupole moment Q (Stone, IAEA, INDC(NDS)-0833, 2021). A site's number counts its element's sites in the structure's order.", "The remaining notes are on the crystal's structure and ground state.", "The gap in r²SCAN+rVV10 is typically 20 to 30% too narrow, by our tests."], "structure": {"cell": {"a": 4.47, "c": 7.922}, "sites": [["Rb", "1a", 0, 0, 0], ["Na", "1b", 0.5, 0.5, 0.3125], ["Mg", "2c", 0.5, 0, 0.6262], ["As", "1a", 0, 0, 0.4315], ["As", "1b", 0.5, 0.5, 0.8108]], "relaxed_in": "r²SCAN+rVV10", "starting_structure": "a calculated one from the Open Quantum Materials Database"}, "values": {"sites": {"Rb": {"Vzz_1e21_V_per_m2": -1.13, "asymmetry": 0.0, "isotope": "87Rb", "quadrupole_coupling_size_MHz": 3.64, "highest_NQR_line_MHz": 1.82}, "Na": {"Vzz_1e21_V_per_m2": 0.86, "asymmetry": 0.0, "isotope": "23Na", "quadrupole_coupling_size_MHz": 2.16, "highest_NQR_line_MHz": 1.08}, "Mg": {"Vzz_1e21_V_per_m2": -0.62, "asymmetry": 0.69, "isotope": "25Mg", "quadrupole_coupling_size_MHz": 2.96, "highest_NQR_line_MHz": 0.824}, "As1": {"Vzz_1e21_V_per_m2": -1.45, "asymmetry": 0.0, "Vzz_axis": "along c", "isotope": "75As", "quadrupole_coupling_size_MHz": 10.9, "highest_NQR_line_MHz": 5.47}, "As2": {"Vzz_1e21_V_per_m2": 4.74, "asymmetry": 0.0, "Vzz_axis": "along c", "isotope": "75As", "quadrupole_coupling_size_MHz": 35.7, "highest_NQR_line_MHz": 17.8}}}, "ground_state": {"method": "r²SCAN+rVV10", "program": "dft", "energy_above_hull_meV_per_atom": 32, "magnetic_order": "none"}, "notes_on_the_results": {"notes": ["By Löwdin's projections, As1's p orbital along the axis of Vzz holds 1.65 electrons, and the two across it 1.63 each on average; As2's p orbital along the axis of Vzz holds 1.63 electrons, and the two across it 1.65 each on average. These counts move charge from anions to cations, so they compare only between sites with like neighbours, and to about 0.03 electron. In our tests an imbalance of under 0.2 electron followed the gradient poorly."]}, "run_times": {"this_property": ["r²SCAN+rVV10 single point with electric field gradients (6 atoms, 294 k-points): 19 s on 4 vCPUs (Intel Xeon).", "r²SCAN+rVV10 single point (6 atoms, 294 k-points): 23 s on 4 vCPUs (Intel Xeon).", "Together these used 2.8 vCPU-minutes."]}}